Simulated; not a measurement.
{"formula": "RbK2CdBr5", "space_group": "I4/mcm", "property": "Bader charges", "method": {"name": "r²SCAN+rVV10, with Bader's analysis of the density", "program": "our DFT code", "known_error": "In our tests on over 100 crystals, our DFT code's and VASP's mean charges of an element differed by 0.01 e in the median, and by about 0.3 e at most, in perchlorates, where our DFT code's match a calculation with all the electrons."}, "notes": ["Sites are numbered by element in the order of the structure's list, and are given only where an element's atoms differ by 0.05 e or more.", "A Bader charge is not an oxidation state: in a salt it's usually smaller, and in an alloy it also counts how the atoms share the space.", "Our own script averages the atoms' charges, and gives any maximum of the density on a bond between two like atoms of a non-metal or metalloid to those atoms.", "The remaining notes are on the crystal's structure and ground state.", "The gap of a halide in r²SCAN+rVV10 is typically 25 to 35% too narrow, by our tests."], "values": {"mean_charges_e": {"Rb": 0.87, "K": 0.85, "Cd": 1.0, "Br": -0.71}, "charges_of_unlike_sites_e": {"Br1": -0.84, "Br2": -0.68}, "mean_basin_volumes_Å3": {"Rb": 29.7, "K": 21.3, "Cd": 20.3, "Br": 40.9}}, "structure": {"cell": {"a": 8.773, "c": 15.436}, "sites": [["Rb", "4a", 0, 0, 0.25], ["K", "8h", 0.1528, 0.6528, 0], ["Cd", "4b", 0, 0.5, 0.25], ["Br", "4c", 0, 0, 0], ["Br", "16l", 0.1598, 0.6598, 0.357]], "relaxed_in": "r²SCAN+rVV10", "starting_structure": "a calculated one from the Alexandria database"}, "ground_state": {"method": "r²SCAN+rVV10", "program": "our DFT code", "energy_above_hull_meV_per_atom": 32, "magnetic_order": "none"}, "run_times": {"this_property": ["Our DFT code, r²SCAN+rVV10 single point with Bader charges (18 atoms, 75 k-points): 53 s on 4 vCPUs (Intel Xeon)."]}}